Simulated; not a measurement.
{"formula": "Ni2Al5", "space_group": "C2/c", "property": "orbital make-up of the electronic states", "method": {"name": "r²SCAN, with Löwdin's projections of the states", "program": "our DFT code", "known_error": "In our tests on 61 crystals, our DFT code and VASP agreed within 0.05 eV on a centre and 1 point on a share nine times in ten, but another choice of orbitals often changes a share by 10 to 60% of itself, and typically moves a centre by 0.1 eV, or by 0.3 for an early metal's d and 0.7 for a metal's p."}, "notes": ["Our DFT code projects the states on free atoms' orbitals, made orthogonal by Löwdin's method, and our own script averages over energy, so counts and shares are approximate.", "A shell's centre is the mean energy of the middle 80% of its filled states, over all its element's atoms, and its marks are the means around their 10% and 90% points. Its count includes its share of the bonds, so a formally empty shell has one too.", "Energies are from the Fermi level, and states are counted down to −12 eV, or −17 for Al 3p. A shell may have gaps between its marks, so its centre is a mean and needn't be a level. Weight in a distant band can pull a mark far out, and the centre too.", "Densities of states are of both spins, and are converged to about 5%, except beside narrow peaks and in dips. Those at the Fermi level are averaged over about 0.1 eV, so beside a steep edge they take in its tail.", "The rest of the states lies in shells that aren't named, such as most elements' outer s, or in no orbital, as between the atoms. Most metals' empty p shells aren't projected on, so their neighbours' counts and shares take in part of that weight."], "caution": "The crystal's structure or ground state is in some doubt; see the notes after the results.", "values": {"filled_shells": {"Ni 3d": {"electrons_per_atom": 8.9, "centre_eV": -2.89, "lower_mark_eV": -4.2, "upper_mark_eV": -1.7}, "Al 3p": {"electrons_per_atom": 2.2, "centre_eV": -4.37, "lower_mark_eV": -8.6, "upper_mark_eV": -1.0}}, "states_at_the_fermi_level_per_eV_per_atom": 0.27, "mean_states_per_eV_per_atom_in_ranges_from_the_fermi_level": {"−1.5 to 0 eV": 0.32, "−0.3 to 0 eV": 0.3, "0 to 0.3 eV": 0.26, "0 to 1.5 eV": 0.3}, "shares_at_the_fermi_level_percent": {"Al 3p": 51, "Ni 3d": 26, "the rest": 24}, "states_at_the_fermi_level_per_eV_per_atom_of_its_element": {"Ni 3d": 0.24, "Al 3p": 0.19}}, "structure": {"cell": {"a": 12.717, "b": 4.695, "c": 6.797, "beta": 102.52}, "sites": [["Ni", "8f", 0.1064, 0.1799, 0.0781], ["Al", "4e", 0, 0.8568, 0.25], ["Al", "8f", 0.0883, 0.3426, 0.4306], ["Al", "8f", 0.2184, 0.1141, 0.8223]], "relaxed_in": "r²SCAN", "starting_structure": "a calculated one from the Alexandria database"}, "ground_state": {"method": "r²SCAN", "program": "our DFT code", "energy_above_hull_meV_per_atom": 46, "magnetic_order": "none"}, "notes_on_the_results": {"notes": ["Within 1.5 eV of the Fermi level the density of states, per eV and atom and averaged over about 0.1 eV, is highest (0.45) at the lower end of that range. Within 1.5 eV of the Fermi level it is lowest (0.24) at +0.60 eV.", "The remaining notes are on the crystal's structure and ground state.", "Another structure of this formula, one built by analogy with a form of Co₂Al₅, in space group P6_3/mmc, lies 14 meV per atom below the crystal."]}, "run_times": {"this_property": ["Our DFT code, r²SCAN single point with density of states (14 atoms, 384 k-points, 2,250-point k-mesh for the density of states): 54 s on 16 vCPUs (AMD EPYC)."]}}